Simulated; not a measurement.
{"property": "capture of carriers at a defect's level", "host": "zinc-blende GaAs", "formula": "GaAs", "space_group": "F-43m", "defect": "Pt on a site of Ga", "symbol": "Pt_Ga", "level": "(+1/0)", "series": ["Capture at the levels of Pt_Ga in zinc-blende GaAs", "Capture at the (+1/0) level of Pt_Ga in zinc-blende GaAs, alone and with a neighbouring defect", "Capture at the (+1/0) level of defects on a site of Ga in zinc-blende GaAs", "Capture at the (+1/0) level of Pt on a cation's site, in several hosts"], "method": "Every value is calculated by DFT, and not measured, in our plane-wave PAW DFT code. Each is under its method's name: the screened hybrid HSE06; DD-r²SCAN, which is r²SCAN with a share of 1/ε∞ = 0.086 of unscreened exact exchange; the middle-range hybrid HISS; or plain r²SCAN, whose gap is too narrow. The cell has 216 sites, on r²SCAN's lattice, with one mean-value k-point and smooth cutoffs centred on 330 eV (HSE06 and HISS) and 570 eV (DD-r²SCAN and r²SCAN). The defect's runs and the band edges take large frozen cores for As. Each charge's start came from a search of many sites, shapes and spins in r²SCAN and HSE06. HSE06 relaxed those starts. To find two states that a downhill path joins, one charge's structure is then given the other charge and relaxed. Each method relaxed both states at those spins, and followed each along the line through the minima, with closed shells kept unpolarised. Lower electronic states were searched for at both minima's structures, and not at the other points. The points take a looser SCF tolerance than the default, which moved a test's energy by under 0.2 meV. Where the carrier leaves its orbital on the defect, the difference of the two curves is extended as a straight line. Levels have Kumagai and Oba's correction (Phys. Rev. B 89, 195205), and count from that method's own band edges. The ions beyond the cell are added, as a second vibration that a point charge displaces, to the relaxation energies, Huang–Rhys factors, light, barriers and cross-sections. Cross-sections follow Alkauskas, Yan and Van de Walle (Phys. Rev. B 90, 075202), on each method's anharmonic curves. All take HSE06's electron–phonon coupling with the bands within 26 meV of the edge, uncorrected for the cell's charge, and a point charge's Sommerfeld factor at HSE06's harmonic mean mass. That analysis is by our own code. There is no spin–orbit coupling, dispersion term, vibrational entropy or narrowing of the gap by vibrations.", "lab_check": {"result": "This kind missed most of the marks that were set before it was compared with measurements. Only its levels passed. The figures are HSE06's, mostly for Si, Ge and GaN, and no gate oxide or silicon nitride was checked.", "levels": "Passed in HSE06 and DD-r²SCAN, and missed in the other two. 55 of 57 were found, and missed by 0.13 eV on average (10% of the gap), and by up to 0.67. DD-r²SCAN's missed by 0.13, HISS's by 0.18 and r²SCAN's by 0.28. Differences within a host missed by 0.14 eV, which is 90% of their mean size, though those over 0.2 eV had the right sign in 93% of pairs. The only three in oxides (Ga₂O₃ and ZnO) were all about 0.4 eV too shallow (34 to 71% of their depth). HSE06's gaps of GaN and AlN are 8% too narrow, and the other hybrids' 5 to 16% too wide. Oxides' gaps may be further off.", "relaxation_energies": "Missed. 20 were too large by 0.17 eV on average (53% of the measured mean), as an offset and not a factor, and the other hybrids' were larger still. In GaN about 0.07 eV of that comes from how the measured ones are defined. Changes within a host were good to 28%, and those over 0.1 eV had the right sign in 96% of pairs. Ten phonon energies were 37% too low, largely as they leave out the ions beyond the cell.", "light": "Missed. All 16 energies were too low, by 0.45 eV on average (17%; DD-r²SCAN's missed by 12% and HISS's by 11%) and by up to 1.3 in ZnO, though changes over 0.2 eV within a host all had the right sign. Ten widths in GaN were within 11% on average, but their order was unreliable.", "cross_sections": "Missed badly. 30 of 44 got a value. The 16 that release under three times their relaxation energy were off by a median factor of 10, and by up to 10⁵. The other 14 were off by a median factor of about 6,000, and by up to 10¹⁰ or more, nearly all too low, as were all 7 at attractive centres.", "barriers": "Missed. The cross-sections' own had a value for only 11, which missed by 0.02 eV on average, or as much as their size. Of the 16 classical barriers on the curves, 8 were under 0.1 eV, and the rest were 0.12 to 2.3 eV. So a high barrier or a small cross-section here doesn't show that the real capture is slow."}, "known_error": "A random sample, of 69 levels of 25 defects, was repeated in HSE06 in a cell about twice as large, at one k-point. In gaps over 2 eV the levels moved by 0.3% of the gap on average, the relaxation energies by 1.5% of their mean and the barriers by 5% of theirs. In narrower gaps those were 1.3%, 7% and 27%, the last mostly in a few cases. Cross-sections typically moved under twofold, but at worst by over 10⁵ (in Ge). By the later, fuller set of those repeats, about one in nine distances between the minima, and one in seven Huang–Rhys factors, moved by 10% or more. Searching 26 crossings in all coordinates changed their barriers by about 20% of their mean, and lowered 5 by over 0.1 eV. In a small cell, VASP's HSE06 repeated 172 sums of the two relaxation energies to 0.3% of their mean in the wider gaps, and to 0.5% in the narrower. In one more it ended in another electronic state, and was 55% higher. A barrier that rests on an extended curve is rough. Searching 47 defects again, with three times the random moves, found a state that was over 0.1 eV lower at 5 of their 154 stable charges (3%), all in oxides.", "definitions": "Q is the mass-weighted distance along the straight line from the higher charge's minimum (x = 0) to the lower's (x = 1). A charge's relaxation energy is its energy at the other's structure above its own minimum. Its phonon energy is from the cell's curvature along Q about that minimum, and its Huang–Rhys factor counts the phonons in its relaxation. A barrier on the curves is the least classical energy at which the two states meet, with the carrier at its band's edge. Tunnelling or a crossing off the line can make a real activation energy far lower, and a repulsive centre's field adds to it. Marcus's is (released − λ)²/4λ, for the mean relaxation energy λ, where the two are within twofold. A capture is inverted if it releases more than the final charge's relaxation energy. Light's energies are vertical ones, between the level and that band's edge. They're given where they lie in the gap and both charges keep the carrier on the defect, and don't show that it glows. A width is at half height, for a Gaussian. It takes one vibration along the line for all those in the cell, and so is narrower than they would give wherever soft and stiff ones both take part. A cross-section is for direct capture by many phonons alone, into one final structure, and is the coefficient over √(3kT/m), with the density-of-states mass. It leaves out capture through excited or hydrogen-like states, other vibrations, Auger capture and light, so a real one can be far larger. The carrier is taken to be in its band, though many oxides trap holes by themselves. A host's atom between the sites, with an empty site beside it, has sometimes just swung aside by about 1 Å, with its bonds whole. A small v is a vacancy.", "notes_with_values_in_HSE06_unless_they_name_another_method": ["Some of these results are doubtful; see the notes after them."], "band_gap_eV": {"HSE06": 1.35, "DD-r²SCAN": 1.35, "HISS": 1.72, "r²SCAN": 0.96}, "level_above_valence_band_eV": {"HSE06": 0.2, "DD-r²SCAN": 0.23, "HISS": 0.2, "r²SCAN": 0.15}, "distance_between_the_minima_u½Å": {"HSE06": 2.03, "DD-r²SCAN": 1.76, "HISS": 2.02, "r²SCAN": 1.66}, "longest_move_of_an_atom_Å": {"HSE06": 0.07, "DD-r²SCAN": 0.06, "HISS": 0.08, "r²SCAN": 0.06}, "part_of_each_relaxation_energy_from_ions_beyond_the_cell_eV": 0.01, "states": [{"charge": 1, "net_spin_μB": 2, "structure_in_HSE06": "One Pt lies on a 4-fold site of Ga, with 4 As at 2.42 to 2.44 Å.", "relaxation_energy_eV": {"HSE06": 0.09, "DD-r²SCAN": 0.08, "HISS": 0.11, "r²SCAN": 0.07}, "phonon_energy_meV": {"HSE06": 12, "DD-r²SCAN": 13, "HISS": 14, "r²SCAN": 12}, "Huang_Rhys_factor": {"HSE06": 6.5, "DD-r²SCAN": 5.2, "HISS": 7.1, "r²SCAN": 4.5}}, {"charge": 0, "net_spin_μB": 3, "structure_in_HSE06": "One Pt lies on a 4-fold site of Ga, with 4 As at 2.44 Å.", "relaxation_energy_eV": {"HSE06": 0.11, "DD-r²SCAN": 0.09, "HISS": 0.12, "r²SCAN": 0.08}, "phonon_energy_meV": {"HSE06": 14, "DD-r²SCAN": 14, "HISS": 15, "r²SCAN": 14}, "Huang_Rhys_factor": {"HSE06": 7.0, "DD-r²SCAN": 5.7, "HISS": 7.6, "r²SCAN": 4.8}}], "electron_capture": {"reaction": "Pt_Ga(+1) + e⁻ → Pt_Ga(0)", "centre": "attractive", "energy_released_eV": {"HSE06": 1.15, "DD-r²SCAN": 1.11, "HISS": 1.52, "r²SCAN": 0.81}, "barrier_on_the_curves_eV": {"HSE06": 2.21, "DD-r²SCAN": 2.2, "HISS": "over 2.5", "r²SCAN": 1.28}, "Marcus's_barrier_eV": {"HSE06": "over 2.5", "DD-r²SCAN": "over 2.5", "HISS": "over 2.5", "r²SCAN": 1.93}, "emitted_light_eV": {"HSE06": 1.04, "DD-r²SCAN": 1.02, "HISS": 1.39, "r²SCAN": 0.73}, "its_width_at_0_K_eV": {"HSE06": 0.1, "DD-r²SCAN": 0.1, "HISS": 0.11, "r²SCAN": 0.09}, "absorbed_light_that_frees_the_carrier_eV": {"HSE06": 1.24, "DD-r²SCAN": 1.19, "HISS": 1.63, "r²SCAN": 0.87}, "doubts_on_the_cross_section": "In HSE06 the capture releases over three times its relaxation energy, where one vibration gives far too little, and other routes usually take over. The coupling is that of one of several orbitals of nearly the same energy, so the carrier's own may differ. An attractive centre often captures much faster through its hydrogen-like states.", "direct_multiphonon_cross_section_at_300_K_cm²": {"HSE06": "under 1e-24", "DD-r²SCAN": "under 1e-24", "HISS": "under 1e-24", "r²SCAN": "under 1e-24"}, "in_HSE06": {"coupling_eV_per_u½Å": 0.0027, "coupling_taken_at": "Pt_Ga(0)", "Sommerfeld_factor_at_300_K": 3.2}}, "hole_capture": {"reaction": "Pt_Ga(0) + h⁺ → Pt_Ga(+1)", "centre": "neutral", "energy_released_eV": {"HSE06": 0.2, "DD-r²SCAN": 0.23, "HISS": 0.2, "r²SCAN": 0.15}, "barrier_rests_on_an_extended_curve_in": "HSE06, DD-r²SCAN, HISS and r²SCAN", "barrier_on_the_curves_eV": {"HSE06": 0.04, "DD-r²SCAN": 0.09, "HISS": 0.02, "r²SCAN": 0.03}, "Marcus's_barrier_eV": {"HSE06": 0.03, "DD-r²SCAN": 0.07, "HISS": 0.02, "r²SCAN": 0.02}, "emitted_light_eV": {"HSE06": 0.11, "DD-r²SCAN": 0.15, "HISS": 0.09, "r²SCAN": 0.08}, "its_width_at_0_K_eV": {"HSE06": 0.09, "DD-r²SCAN": 0.08}, "absorbed_light_that_frees_the_carrier_eV": {"HSE06": 0.31, "DD-r²SCAN": 0.32, "HISS": 0.32, "r²SCAN": 0.23}, "direct_multiphonon_cross_section_at_300_K_cm²": {"HSE06": 1.7e-14, "DD-r²SCAN": 3.9e-15, "HISS": 2.2e-14, "r²SCAN": 1.8e-14}, "its_range_among_the_hybrids_in_decades": 0.8, "in_HSE06": {"coupling_eV_per_u½Å": 0.02, "coupling_taken_at": "Pt_Ga(+1)", "Sommerfeld_factor_at_300_K": 1.0, "coefficient_at_300_K_cm³_per_s": 2.6e-07, "cross_section_cm²": {"150 K": 1.1e-14, "450 K": 1.9e-14}, "its_activation_energy_near_300_K_eV": 0.01}}, "agreement_between_methods": {"the_level_lies": {"in the gap's lower half": "HSE06, DD-r²SCAN, HISS and r²SCAN"}, "the_lower_barrier_on_the_curves_is": {"the hole's": "HSE06, DD-r²SCAN, HISS and r²SCAN"}, "the_electron's_capture_is": {"inverted": "HSE06, DD-r²SCAN, HISS and r²SCAN"}, "the_hole's_capture_is": {"inverted": "HSE06, DD-r²SCAN, HISS and r²SCAN"}, "range_of_λ_among_the_hybrids_as_percent_of_its_mean": 32}, "atoms_in_HSE06": {"orbital_that_takes_the_carrier": "By Löwdin's projections at x = 0.5 and one k-point, which can make like atoms differ, it has 22% on As1 (mostly p), 18% on Pt1 (mostly d), 7% on As2 (mostly p) and 6% on As3 (mostly p), and 14% on the half of the atoms that is furthest from the defect.", "bonds_and_near_distances_that_change_most_Å_from_+1_to_0": ["As2–Ga1 2.502 → 2.456", "Ga2–As3 2.501 → 2.456", "Ga3–As1 2.496 → 2.456", "Ga4–As1 2.494 → 2.456", "Ga5–As4 2.479 → 2.459", "As1–Pt1 2.420 → 2.439"], "columns": "atom | place at x = 0, in Å from the defect's middle | move to x = 1, in Å | moments at x = 0 and 1, in μB | Bader charges likewise", "nearest_atoms": ["Pt1 | 0.00 0.00 0.00 | 0.02 0.03 0.02 | 0.60 0.96 | -0.39 -0.36", "As1 | 1.41 1.38 1.41 | 0.01 0.07 0.01 | 0.08 0.24 | -0.41 -0.52", "As2 | 1.47 -1.33 -1.40 | -0.05 -0.05 -0.01 | 0.18 0.24 | -0.48 -0.52", "As3 | -1.40 -1.33 1.47 | -0.01 -0.05 -0.05 | 0.18 0.24 | -0.48 -0.52", "As4 | -1.40 1.43 -1.40 | 0.01 0.00 0.00 | 0.23 0.24 | -0.51 -0.51", "Ga1 | 0.00 -2.77 -2.81 | 0.01 -0.03 -0.01 | 0.01 0.03 | 0.79 0.80", "Ga2 | -2.81 -2.77 0.00 | -0.01 -0.03 0.01 | 0.01 0.03 | 0.79 0.80", "Ga3 | -0.03 2.84 2.83 | 0.04 0.03 0.01 | 0.01 0.03 | 0.79 0.80", "Ga4 | 2.83 2.84 -0.03 | 0.01 0.03 0.04 | 0.01 0.03 | 0.79 0.80", "Ga5 | -2.84 0.03 -2.84 | 0.02 0.01 0.02 | 0.02 0.03 | 0.80 0.80"]}, "curves_in_HSE06": {"columns": "x | Q in u½Å | the cell's energy in eV above its own minimum, of Pt_Ga(+1) | of Pt_Ga(0). Brackets mark a point that the curve leaves out, as one charge's electrons are changing their state there or before it, and a dash one that wasn't obtained.", "points": ["-5.85 | -11.89 | 2.584 | 3.686", "-4.26 | -8.65 | 1.393 | 2.276", "-2.78 | -5.65 | 0.599 | 1.221", "-1.35 | -2.75 | 0.142 | 0.487", "0.00 | 0.00 | 0.000 | 0.090", "0.25 | 0.51 | 0.005 | 0.051", "0.50 | 1.02 | 0.019 | 0.023", "0.75 | 1.52 | 0.043 | 0.006", "1.00 | 2.03 | 0.076 | 0.000", "2.24 | 4.55 | (0.237) | 0.142", "3.54 | 7.19 | – | 0.603", "4.85 | 9.87 | – | 1.394", "6.28 | 12.77 | – | 2.577"]}, "host_crystal": {"primitive_cell_Å": ["2.8340 -2.8341 0.0000", "-2.8340 0.0000 -2.8340", "2.8340 2.8341 0.0000"], "supercell_matrix": [[3, 6, 3], [3, 0, 3], [3, 0, -3]], "nearest_image_Å": 17, "means_over_directions_in_r²SCAN": {"optical_permittivity": 11.67, "static_permittivity": 13.6, "mean_longitudinal_optical_phonon_meV": 36}, "masses_of_one_band_and_valley_in_HSE06": {"electron": {"density_of_states": 0.061, "harmonic_mean": 0.061}, "hole": {"density_of_states": 0.58, "harmonic_mean": 0.13}}}, "notes_on_the_results": {"notes_with_values_in_HSE06_unless_they_name_another_method": ["In the search for starts Pt_Ga(+1) had another spin within 0.1 eV, so its spin is undecided.", "In the search for starts Pt_Ga(0) had another spin within 0.1 eV, so its spin is undecided.", "In this host bonds that should be equal can come out slightly unequal. "]}, "run_times": ["HSE06 relaxation and search for lower electronic states in our DFT code, 3 runs (216 atoms): 39 to 97 s each on one H200.", "HSE06 in our DFT code: both charges' relaxations, the points of both curves, and the searches for lower electronic states (216 atoms): 409 s on one H200.", "HSE06 relaxation of the perfect supercell, and band edges in the primitive cell, in our DFT code (216 atoms): 11 s on one H200.", "HSE06 electron–phonon couplings with the band edges in our DFT code (216 atoms): 258 s on one H200.", "DD-r²SCAN in our DFT code: both charges' relaxations, the points of both curves, and the searches for lower electronic states (216 atoms): 922 s on one H200.", "DD-r²SCAN relaxation of the perfect supercell, and band edges in the primitive cell, in our DFT code (216 atoms): 19 s on one H200.", "HISS in our DFT code: both charges' relaxations, the points of both curves, and the searches for lower electronic states (216 atoms): 521 s on one H200.", "HISS relaxation of the perfect supercell, and band edges in the primitive cell, in our DFT code (216 atoms): 22 s on one H200.", "r²SCAN in our DFT code: both charges' relaxations, the points of both curves, and the searches for lower electronic states (216 atoms): 4,372 s on 32 vCPUs (Intel Xeon).", "r²SCAN relaxation of the perfect supercell, and band edges in the primitive cell, in our DFT code (216 atoms): 72 s on 32 vCPUs (AMD EPYC)."]}